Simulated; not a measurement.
{"formula": "La2IrPt3Si4", "space_group": "P-4m2", "property": "relaxed structure and formation energy", "method": {"name": "r²SCAN", "program": "dft", "known_error": "On alloys and other crystals with few anions or none in our tests, it missed measured formation enthalpies by 0.05 eV per atom and volumes by 1.5% on average. Its competing phases and elements may have used any of our builds. Put on one zero, their energies agreed within 0.13 meV per atom in nine of ten, but about one magnetic run in fifty ended in another state."}, "notes": ["A learned potential took the relaxation's first steps, and DFT finished it. No distortion of lower symmetry was looked for, except any that an order of spins or orbitals brings, so the crystal may be unstable against one.", "The values with spin–orbit coupling rest on a further run, with no atom moved. All the others leave it out.", "The hull is built from a list of measured and predicted phases of these elements, in the same method. Most of those were relaxed by a learned potential and then loosely by DFT, which in a few left the potential's cell as it was.", "In our tests the cohesive energies of 22 transition metals missed by 0.4 eV per atom on average, and a compound carries its elements' errors in proportion.", "The states at the Fermi level are averaged over about 0.1 eV.", "A label such as Pt1 counts that element's sites, in the structure's order.", "The formation energy is relative to double hcp La, fcc Ir, fcc Pt and diamond Si.", "Our list of phases has no other structure of this formula, so none was compared."], "values": {"formation_energy_eV_per_atom": -1.168, "energy_above_hull_meV_per_atom": 21, "cohesive_energy_eV_per_atom": 6.24, "band_gap_eV": 0.0, "states_at_fermi_level_per_eV_per_atom": 0.55, "unenhanced_sommerfeld_coefficient_mJ_per_K2_per_mol_of_atoms": 1.29, "density_g_per_cm3": 10.76, "volume_Å3_per_atom": 18.01, "magnetic_order": "none", "formation_energy_with_spin_orbit_eV_per_atom": -1.159, "band_gap_with_spin_orbit_eV": 0.0, "states_at_fermi_level_with_spin_orbit_per_eV_per_atom": 0.5, "dimensions_of_bonding": 3, "is_polar": false, "nearest_neighbours_Å": {"Pt–Si": 2.45, "Ir–Si": 2.49, "La–Pt": 3.23}, "neighbours": {"La": "6 Pt (4 at 3.23 and 2 at 3.34 Å), 8 Si (4 at 3.24 and 4 at 3.25 Å) and 2 Ir at 3.34 Å [1 more Si at 3.89 Å]", "Ir": "4 Si at 2.49 Å, 4 Pt at 2.99 Å and 4 La at 3.34 Å", "Pt1": "4 Si at 2.49 Å, 4 Ir at 2.99 Å and 4 La at 3.34 Å", "Pt2": "5 Si (4 at 2.45 and 1 at 2.50 Å) and 4 La at 3.23 Å", "Si1 and Si2": "4 Pt at 2.45 Å, 4 Si at 2.99 Å and 4 La at 3.24 Å", "Si3": "2 Ir at 2.49 Å, 3 Pt (2 at 2.49 and 1 at 2.50 Å) and 4 La at 3.25 Å [1 more La at 3.89 Å]"}, "shortest_distances_of_other_pairs_Å": {"Pt–Pt": 3.87}, "lowest_mixture_of_other_formulas": [{"formula": "LaPt2Si2", "space_group": "P4/nmm", "share_of_atoms": 0.5, "formation_energy_eV_per_atom": -1.189, "structure_is_from": "the Materials Project"}, {"formula": "LaIrPtSi2", "space_group": "P4/nmm", "share_of_atoms": 0.5, "formation_energy_eV_per_atom": -1.188, "structure_is_by_analogy": true}], "energy_above_that_mixture_meV_per_atom": 21}, "structure": {"cell": {"a": 4.231, "c": 10.061}, "sites": [["La", "2g", 0, 0.5, 0.2564], ["Ir", "1a", 0, 0, 0], ["Pt", "1b", 0.5, 0.5, 0], ["Pt", "2g", 0, 0.5, 0.6219], ["Si", "1c", 0.5, 0.5, 0.5], ["Si", "1d", 0, 0, 0.5], ["Si", "2g", 0, 0.5, 0.8702]], "relaxed_in": "r²SCAN", "before_relaxation": {"source": "a calculated one from the Alexandria database", "space_group": "P-4m2", "cell": {"a": 4.246, "c": 10.088}, "sites": [["La", "2g", 0, 0.5, 0.2557], ["Ir", "1a", 0, 0, 0], ["Pt", "1b", 0.5, 0.5, 0], ["Pt", "2g", 0, 0.5, 0.6222], ["Si", "1c", 0.5, 0.5, 0.5], ["Si", "1d", 0, 0, 0.5], ["Si", "2g", 0, 0.5, 0.869]]}}, "notes_on_the_results": {"notes": ["No lower state came from starting with parallel or opposed spins. The first, coarse run had moments, which died in the relaxation."]}, "run_times": {"relaxation_and_ground_state": ["The learned potential PET-MAD, first guess at the structure, which DFT may not use (10 atoms): 15 s on 4 vCPUs (AMD EPYC).", "r²SCAN single point, 8 runs (10 atoms): from 11 s (256 k-points, light settings) to 29 s (196 k-points, spin-polarised, light settings) on 4 vCPUs (AMD EPYC), summing to 2.6 min.", "r²SCAN single point, 3 runs (20 atoms, spin-polarised, light settings): from 16 s (100 k-points) to 28 s (128 k-points) on 16 vCPUs (AMD EPYC), summing to 61 s.", "r²SCAN relaxation, 3 runs (10 atoms, 4 steps): from 13 s (486 k-points) to 21 s (200 k-points, spin-polarised) on 16 vCPUs (AMD EPYC), summing to 53 s.", "r²SCAN single point with band energies (10 atoms, 256 k-points, bands at 126 k-points): 13 s on 16 vCPUs (AMD EPYC).", "r²SCAN single point with density of states (10 atoms, 147 k-points, 1,176-point k-mesh for the density of states): 13 s on 4 vCPUs (AMD EPYC).", "r²SCAN+SOC single point with density of states (10 atoms, 147 k-points, 1,176-point k-mesh for the density of states): 35 s on 16 vCPUs (AMD EPYC).", "Together these used 56 vCPU-minutes."]}}